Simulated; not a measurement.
{"material": "ZrO2 with Ce on 6.25% of the cation sites, stress-free", "wanted": "its permittivity, stiffness and piezoelectric constants", "series": ["Fluorite oxides with 2 Ce on cation sites, in a cell of 32 formula units, stress-free: the host changes", "ZrO2 with 2 X on cation sites, in a cell of 32 formula units, stress-free: the element X changes", "ZrO2 with n Ce on cation sites, in a cell of 32 formula units, stress-free: the number n changes", "ZrO2 with 2 Ce on cation sites, in a cell of 32 formula units, stress-free: the dopants' arrangement changes"], "method": "Plane-wave PAW DFT in our DFT code, at 0 K, in a neutral periodic cell of 32 formula units, Zr30Ce2O64, with a smooth cutoff centred at 570 eV (510 in HSE06). Structures were searched with the learned potential PET-MAD, and relaxed on the forces of r²SCAN+rVV10. The cations are in one fixed quasi-random arrangement. The search for the tetragonal phase leans against forms in which Hf and Zr lose their eighth bond, so such a form can lie lower. The cell's edges are relaxed and its angles held, but for the monoclinic one. Values in r²SCAN, PBEsol, LDA and HSE06 are each relaxed again in that functional, on its own lattice. Gaps are between the last filled and the first empty level on four k-points that include Γ, after a search for lower electronic states. Optical permittivities and Born charges are by perturbation theory, on k-points that our DFT code refines. The ions' harmonic response, the stiffness and the Berry phases are by finite differences on the k-point (¼, ¼, ¼), and in HSE06 on those four points.", "definitions": "Permittivities are relative and at fixed strain, stiffnesses are at fixed field, and piezoelectric constants are the proper ones. All are those of one domain, with no part from moving walls, hopping defects or a change of phase. Axes 1, 2 and 3 are x, y and z, which lie along or near each cell's a, b and c. In the polar phase a is the long axis, and c points along the polarisation as counted from the fluorite structure. The tetragonal phase has a cell like the fluorite's, and its fourfold axis is that of its largest shift, which is usually a. d33f is along c, with the plane across it clamped. A mean is a third of the trace. The effective polar frequency is that at which one vibration with all the Born charges' strength would give the ions' part of the permittivity. The shifts are means along axis 3, for a field or a strain along it, and linearity is tested only there. Coordinations are Hoppe's effective ones.", "known_errors": ["Mean errors of r²SCAN+rVV10 against measurements at room temperature, with marks that were set beforehand: monoclinic and polar fluorites' static permittivity, 17% on 4 values (mark 25%); bulk yttria-stabilised zirconia's static permittivity, 21% on 4 values (mark 20%) and 44% on 1 change with doping, which misses; doped tetragonal and cubic films' static permittivity, 41% on 6 values (mark 25%), which misses; yttria-stabilised zirconia's optical permittivity, 9% on 1 value (mark 10%).", "For HfO2 and its alloys alone, the sizes were off by these amounts: static permittivity −31 to +145% (8 values).", "For ZrO2 and its alloys alone, the sizes were off by these amounts: static permittivity −11 to +27% (6 values); optical permittivity +9% (1 value).", "Laboratories differ by up to about half on these permittivities. Stiffnesses, piezoelectric constants, strained films and uncompensated vacancies weren't checked against measurements.", "Against denser k-meshes, in one or two doped cells, the semilocal permittivities, stiffnesses and e33 moved by 0.2% at most, and the shears' e by under 2%, but the one k-point splits tetragonal HfO2's two equal principal values by up to 6%.", "In 16 polar cells VASP, along our DFT code's patterns of shifts, differed on average by 2.9% in the ions' part of ε33, 3.7% in e33 and 0.6% in C33.", "In 3 doped hafnias, the standard deviation between two or three quasi-random arrangements was 0 to 2% in the monoclinic phase's mean static permittivity, 1 to 5% in the polar one's, 18 to 39% in the tetragonal one's and 7 to 43% in e33.", "In 5 doped zirconias, the standard deviation between two or three quasi-random arrangements was 0 to 1% in the monoclinic phase's mean static permittivity, 1 to 10% in the polar one's, 2 to 7% in the tetragonal one's and 3 to 32% in e33."], "phases": {"polar orthorhombic (Pca2₁)": {"mean_static_permittivity": {"r²SCAN+rVV10": 26.3, "r²SCAN": 27.2, "PBEsol": 27.8, "LDA": 26.0, "HSE06": 26.1}, "static_permittivity_11_22_33": {"r²SCAN+rVV10": [22.3, 27.9, 28.7], "r²SCAN": [22.8, 29.1, 29.7], "PBEsol": [23.7, 30.0, 29.6], "LDA": [22.2, 27.8, 27.8], "HSE06": [21.8, 27.8, 28.6]}, "mean_optical_permittivity": {"r²SCAN+rVV10": 5.18, "r²SCAN": 5.16, "PBEsol": 5.68, "LDA": 5.65, "HSE06": 4.75}, "e33_C_per_m2": {"r²SCAN+rVV10": -1.78, "r²SCAN": -1.57, "PBEsol": -1.66, "LDA": -1.9, "HSE06": -1.48}, "e31_C_per_m2": {"r²SCAN+rVV10": -1.63, "r²SCAN": -1.9, "PBEsol": -1.5, "LDA": -1.12, "HSE06": -1.99}, "e32_C_per_m2": {"r²SCAN+rVV10": -1.93, "r²SCAN": -1.91, "PBEsol": -1.8, "LDA": -1.73, "HSE06": -1.83}, "e15_C_per_m2": {"r²SCAN+rVV10": -0.22, "r²SCAN": -0.27, "PBEsol": -0.21, "LDA": -0.13, "HSE06": -0.3}, "e24_C_per_m2": {"r²SCAN+rVV10": 0.73, "r²SCAN": 0.73, "PBEsol": 0.78, "LDA": 0.78, "HSE06": 0.65}, "d33_pm_per_V": {"r²SCAN+rVV10": -3.1, "r²SCAN": -2.2, "PBEsol": -2.9, "LDA": -4.0, "HSE06": -1.8}, "d31_pm_per_V": {"r²SCAN+rVV10": -2.3, "r²SCAN": -3.7, "PBEsol": -2.0, "LDA": -0.3, "HSE06": -4.3}, "d32_pm_per_V": {"r²SCAN+rVV10": -3.2, "r²SCAN": -3.0, "PBEsol": -3.1, "LDA": -2.9, "HSE06": -2.5}, "d15_pm_per_V": {"r²SCAN+rVV10": -2.6, "r²SCAN": -3.4, "PBEsol": -2.7, "LDA": -1.5, "HSE06": -3.9}, "d24_pm_per_V": {"r²SCAN+rVV10": 8.6, "r²SCAN": 8.8, "PBEsol": 9.8, "LDA": 9.4, "HSE06": 7.5}, "d33f_pm_per_V": {"r²SCAN+rVV10": -4.87, "r²SCAN": -4.22, "PBEsol": -4.66, "LDA": -5.19, "HSE06": -3.79}, "C11_C22_C33_GPa": {"r²SCAN+rVV10": [363, 381, 368], "r²SCAN": [341, 380, 373], "PBEsol": [353, 370, 358], "LDA": [389, 388, 369], "HSE06": [338, 398, 392]}, "C23_C13_C12_GPa": {"r²SCAN+rVV10": [128, 112, 146], "r²SCAN": [128, 104, 134], "PBEsol": [128, 114, 145], "LDA": [136, 131, 165], "HSE06": [133, 101, 133]}, "C44_C55_C66_GPa": {"r²SCAN+rVV10": [85, 84, 119], "r²SCAN": [83, 78, 114], "PBEsol": [79, 79, 114], "LDA": [84, 88, 123], "HSE06": [87, 77, 115]}, "Hill_bulk_and_shear_moduli_GPa": {"r²SCAN+rVV10": [209, 104], "r²SCAN": [202, 102], "PBEsol": [206, 99], "LDA": [223, 105], "HSE06": [206, 104]}, "gap_eV": {"r²SCAN+rVV10": 2.37, "r²SCAN": 2.33, "PBEsol": 2.09, "LDA": 2.15, "HSE06": 4.1}, "lattice_constants_A": {"r²SCAN+rVV10": [5.289, 5.088, 5.11], "r²SCAN": [5.305, 5.098, 5.125], "PBEsol": [5.274, 5.077, 5.098], "LDA": [5.229, 5.043, 5.059], "HSE06": [5.287, 5.082, 5.109]}, "what_explains_them_in_r²SCAN+rVV10": {"volume_per_cation_site_A3": 34.37, "density_g_per_cm3": 6.1, "by_element": {"Ce": {"coordination": 6.7, "bond_A": 2.265, "bader_charge_e": 2.41, "mean_born_charge_e": 5.54, "shift_against_O_pm_per_MV_per_cm": 1.25, "shift_against_O_pm_per_percent_of_strain": -1.91}, "Zr": {"coordination": 6.7, "bond_A": 2.149, "bader_charge_e": 2.69, "mean_born_charge_e": 5.41, "shift_against_O_pm_per_MV_per_cm": 0.95, "shift_against_O_pm_per_percent_of_strain": -1.24}, "O": {"coordination": 3.4, "bond_A": 2.153, "bader_charge_e": -1.34, "mean_born_charge_e": -2.71}}, "largest_shear_stress_that_the_held_shape_leaves_GPa": 0.4, "anions'_mean_polar_shift_A": 0.279, "effective_polar_frequency_per_cm": 297, "ions'_part_of_the_permittivity_33": {"linear": 23.6, "between fields of ±1 MV/cm": 23.6}, "with_the_ions_clamped": {"e33_C_per_m2": 0.66, "C33_GPa": 416}, "ions'_part_of_e33_C_per_m2": {"linear": -2.44, "between strains of ±0.5%": -2.44}}}, "tetragonal (P4₂/nmc)": {"mean_static_permittivity": {"r²SCAN+rVV10": 47.3, "r²SCAN": 55.5, "PBEsol": 49.5, "LDA": 38.8, "HSE06": 51.6}, "static_permittivity's_principal_values": {"r²SCAN+rVV10": [19.5, 60.2, 62.1], "r²SCAN": [19.3, 72.8, 74.5], "PBEsol": [21.1, 62.2, 65.1], "LDA": [22.0, 45.6, 48.8], "HSE06": [19.4, 66.8, 68.6]}, "mean_optical_permittivity": {"r²SCAN+rVV10": 5.23, "r²SCAN": 5.21, "PBEsol": 5.75, "LDA": 5.76, "HSE06": 4.8}, "Hill_bulk_and_shear_moduli_GPa": {"r²SCAN+rVV10": [191, 77]}, "gap_eV": {"r²SCAN+rVV10": 2.75, "r²SCAN": 2.69, "PBEsol": 2.47, "LDA": 2.56, "HSE06": 4.39}, "lattice_constants_A": {"r²SCAN+rVV10": [5.216, 5.103, 5.106], "r²SCAN": [5.244, 5.114, 5.116], "PBEsol": [5.191, 5.089, 5.092], "LDA": [5.123, 5.051, 5.056], "HSE06": [5.218, 5.095, 5.097]}, "share_of_Hf_and_Zr_with_eight_bonds_of_those_that_vacancies_allow": {"r²SCAN+rVV10": 1.0, "r²SCAN": 1.0, "PBEsol": 1.0, "LDA": 1.0, "HSE06": 1.0}, "what_explains_them_in_r²SCAN+rVV10": {"volume_per_cation_site_A3": 33.97, "density_g_per_cm3": 6.172, "by_element": {"Ce": {"coordination": 7.6, "bond_A": 2.293, "bader_charge_e": 2.42, "mean_born_charge_e": 5.41, "shift_against_O_pm_per_MV_per_cm": 1.41}, "Zr": {"coordination": 6.7, "bond_A": 2.159, "bader_charge_e": 2.7, "mean_born_charge_e": 5.48, "shift_against_O_pm_per_MV_per_cm": 2.22}, "O": {"coordination": 3.4, "bond_A": 2.166, "bader_charge_e": -1.34, "mean_born_charge_e": -2.74}}, "anions'_mean_tetragonal_shift_along_a_b_c_A": [0.25, 0.0, 0.04], "effective_polar_frequency_per_cm": 213, "ions'_part_of_the_permittivity_33": {"linear": 54.9, "between fields of ±1 MV/cm": 54.8}}}, "monoclinic (P2₁/c)": {"mean_static_permittivity": {"r²SCAN+rVV10": 20.7, "r²SCAN": 20.9, "PBEsol": 21.5, "LDA": 20.3, "HSE06": 20.0}, "static_permittivity's_principal_values": {"r²SCAN+rVV10": [17.1, 21.6, 23.3], "r²SCAN": [17.5, 21.8, 23.5], "PBEsol": [17.9, 22.2, 24.3], "LDA": [16.8, 21.0, 23.0], "HSE06": [17.1, 20.7, 22.4]}, "mean_optical_permittivity": {"r²SCAN+rVV10": 5.01, "r²SCAN": 4.96, "PBEsol": 5.44, "LDA": 5.43, "HSE06": 4.57}, "Hill_bulk_and_shear_moduli_GPa": {"r²SCAN+rVV10": [157, 87]}, "gap_eV": {"r²SCAN+rVV10": 2.49, "r²SCAN": 2.43, "PBEsol": 2.2, "LDA": 2.27, "HSE06": 4.21}, "lattice_constants_A": {"r²SCAN+rVV10": [5.312, 5.156, 5.253], "r²SCAN": [5.36, 5.184, 5.241], "PBEsol": [5.323, 5.158, 5.227], "LDA": [5.263, 5.115, 5.201], "HSE06": [5.353, 5.178, 5.211]}, "what_explains_them_in_r²SCAN+rVV10": {"angles_deg": [90.0, 90.0, 99.0], "volume_per_cation_site_A3": 35.52, "density_g_per_cm3": 5.903, "by_element": {"Ce": {"coordination": 6.7, "bond_A": 2.252, "bader_charge_e": 2.41, "mean_born_charge_e": 5.53, "shift_against_O_pm_per_MV_per_cm": 0.62}, "Zr": {"coordination": 6.7, "bond_A": 2.145, "bader_charge_e": 2.68, "mean_born_charge_e": 5.33, "shift_against_O_pm_per_MV_per_cm": 0.59}, "O": {"coordination": 3.4, "bond_A": 2.151, "bader_charge_e": -1.33, "mean_born_charge_e": -2.67}}, "effective_polar_frequency_per_cm": 340, "ions'_part_of_the_permittivity_33": {"linear": 16.4, "between fields of ±1 MV/cm": 16.5}}}}, "changes": {"from": "ZrO2, stress-free", "the polar phase's mean static permittivity": {"r²SCAN+rVV10": 1.3, "r²SCAN": 1.4, "PBEsol": 1.4, "LDA": 1.5, "HSE06": 1.3, "methods_agree_on_the_sign": "yes"}, "the polar phase's e33, in C/m²": {"r²SCAN+rVV10": -0.12, "r²SCAN": -0.09, "PBEsol": -0.1, "LDA": -0.12, "HSE06": -0.07, "methods_agree_on_the_sign": "yes"}, "the polar phase's d33 with its plane clamped, in pm/V": {"r²SCAN+rVV10": -0.44, "r²SCAN": -0.32, "PBEsol": -0.37, "LDA": -0.43, "HSE06": -0.23, "methods_agree_on_the_sign": "yes"}, "the tetragonal phase's mean static permittivity": {"r²SCAN+rVV10": -1.4, "r²SCAN": -1.3, "PBEsol": -2.0, "LDA": -1.4, "HSE06": -0.7, "methods_agree_on_the_sign": "yes"}, "the monoclinic phase's mean static permittivity": {"r²SCAN+rVV10": 0.9, "r²SCAN": 0.8, "PBEsol": 0.9, "LDA": 0.8, "HSE06": 0.8, "methods_agree_on_the_sign": "yes"}}, "r²SCAN+rVV10_structure_of_the_polar_phase": {"cell_A": [[10.577, 0.0, 0.0], [0.0, 10.175, 0.0], [0.0, 0.0, 10.22]], "fractional_positions": {"Ce": "0.9897 0.9988 0.9944; 0.7596 0.4972 0.7456", "Zr": "0.9851 0.9907 0.5005; 0.0171 0.7564 0.7474; 0.0164 0.7574 0.2489; 0.9855 0.4902 0.0024; 0.9869 0.4909 0.4966; 0.0162 0.2612 0.7488; 0.0149 0.2606 0.2539; 0.7618 0.9907 0.7468; 0.7660 0.9905 0.2521; 0.7346 0.7614 0.0049; 0.7343 0.7603 0.4977; 0.7655 0.4919 0.2495; 0.7327 0.2598 0.0001; 0.7339 0.2539 0.4965; 0.4838 0.9925 0.0021; 0.4834 0.9899 0.5003; 0.5138 0.7602 0.7531; 0.5148 0.7581 0.2499; 0.4847 0.4920 0.0017; 0.4845 0.4895 0.5006; 0.5129 0.2542 0.7500; 0.5150 0.2578 0.2500; 0.2652 0.9900 0.7507; 0.2657 0.9914 0.2514; 0.2370 0.7547 0.0001; 0.2349 0.7572 0.4999; 0.2664 0.4907 0.7500; 0.2666 0.4917 0.2524; 0.2360 0.2619 0.0026; 0.2351 0.2563 0.5003", "O": "0.8627 0.8550 0.8714; 0.8842 0.8539 0.6235; 0.8667 0.8558 0.3752; 0.8797 0.8518 0.1286; 0.9384 0.5922 0.8232; 0.8235 0.5929 0.5558; 0.9367 0.5873 0.3140; 0.8155 0.5889 0.0667; 0.8718 0.3487 0.8782; 0.8863 0.3531 0.6196; 0.8649 0.3563 0.3741; 0.8842 0.3578 0.1269; 0.9278 0.0907 0.8020; 0.8130 0.0848 0.5619; 0.9340 0.0902 0.3190; 0.8119 0.0947 0.0749; 0.6139 0.8984 0.8759; 0.6319 0.8897 0.6245; 0.6151 0.8924 0.3757; 0.6332 0.8958 0.1267; 0.6792 0.6695 0.8288; 0.5749 0.6497 0.5803; 0.6838 0.6603 0.3196; 0.5670 0.6593 0.0732; 0.6086 0.3868 0.8778; 0.6286 0.3831 0.6190; 0.6155 0.3931 0.3728; 0.6343 0.3941 0.1247; 0.6819 0.1587 0.8199; 0.5668 0.1527 0.5722; 0.6815 0.1584 0.3196; 0.5643 0.1604 0.0709; 0.3666 0.8558 0.8751; 0.3841 0.8547 0.6244; 0.3649 0.8557 0.3745; 0.3864 0.8569 0.1247; 0.4346 0.5900 0.8228; 0.3196 0.5905 0.5707; 0.4343 0.5912 0.3231; 0.3186 0.5905 0.0735; 0.3637 0.3558 0.8742; 0.3837 0.3546 0.6243; 0.3659 0.3556 0.3748; 0.3847 0.3569 0.1252; 0.4292 0.0903 0.8222; 0.3167 0.0901 0.5734; 0.4329 0.0905 0.3222; 0.3146 0.0912 0.0723; 0.1218 0.8849 0.8691; 0.1347 0.8929 0.6229; 0.1152 0.8925 0.3746; 0.1412 0.8868 0.1277; 0.1858 0.6561 0.8199; 0.0695 0.6569 0.5710; 0.1835 0.6575 0.3226; 0.0673 0.6600 0.0688; 0.1178 0.3933 0.8756; 0.1354 0.3919 0.6252; 0.1175 0.3926 0.3757; 0.1356 0.3989 0.1266; 0.1750 0.1511 0.8301; 0.0675 0.1587 0.5695; 0.1833 0.1583 0.3226; 0.0693 0.1717 0.0779"}}, "run_times": ["one phase's search with PET-MAD, and its r²SCAN+rVV10 relaxations in our DFT code, 6 runs (96 atoms): 202 to 366 s each on 4 vCPUs (AMD EPYC).", "r²SCAN+rVV10 relaxations and responses to fields and strains, for 3 phases, in our DFT code (96 atoms): 4,030 s on 8 vCPUs (AMD EPYC).", "the phases relaxed again in r²SCAN, in our DFT code, with steps from PET-MAD (96 atoms): 183 s on 4 vCPUs (AMD EPYC).", "r²SCAN relaxations and responses to fields and strains, for 3 phases, in our DFT code (96 atoms): 2,329 s on 8 vCPUs (AMD EPYC).", "the phases relaxed again in PBEsol, in our DFT code, with steps from PET-MAD (96 atoms): 149 s on 4 vCPUs (AMD EPYC).", "PBEsol relaxations and responses to fields and strains, for 3 phases, in our DFT code (96 atoms): 1,622 s on 8 vCPUs (AMD EPYC).", "the phases relaxed again in LDA, in our DFT code, with steps from PET-MAD (96 atoms): 169 s on 4 vCPUs (AMD EPYC).", "LDA relaxations and responses to fields and strains, for 3 phases, in our DFT code (96 atoms): 1,317 s on 8 vCPUs (AMD EPYC).", "HSE06 relaxations and responses to fields and strains, for 3 phases, in our DFT code (96 atoms): 375 s on one H200."]}